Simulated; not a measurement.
{"formula": "ZnMnP2O7", "space_group": "P-1", "property": "orbital make-up of the electronic states", "method": {"name": "r²SCAN+U (U = 1.7 eV on Mn), with Löwdin's projections of the states", "program": "our DFT code", "known_error": "In our tests on eleven compounds of Cr to Ni, VASP's U, which acts on other orbitals than our DFT code's, gave the d states 1 to 9 points more of the valence edge, in one made the lowest empty state another band's, and moved the d states' centre up by up to 0.4 eV and the anion's p down by up to 0.6 in the five where those were compared, while another choice of orbitals often changes a share by 10 to 60% of itself."}, "notes": ["Our DFT code projects the states on free atoms' orbitals, made orthogonal by Löwdin's method, and our own script averages over energy, so counts and shares are approximate.", "A shell's centre is the mean energy of the middle 80% of its filled states, over all its element's atoms, and its marks are the means around their 10% and 90% points. Its count includes its share of the bonds, so a formally empty shell has one too.", "In our tests against measurement (in arXiv:1505.05245 and arXiv:2007.11150), r²SCAN put the d states of Zn and Cd 1.6 to 3.2 eV too high.", "Energies are from the valence-band top, and states are counted down to −12 eV, or −17 for Zn 3d. A shell may have gaps between its marks, so its centre is a mean and needn't be a level. Weight in a distant band can pull a mark far out, and the centre too.", "The U lowers the filled states of the shell that it acts on and raises the empty ones, so these figures depend on its size.", "The shares of the highest filled and the lowest empty state are means over any states that are degenerate with them. Those within 0.3 eV can differ, since a flatter band nearby can outweigh that state.", "The remaining notes are on the crystal's structure and ground state.", "In our tests on oxides of divalent Mn or Ni, the gap in r²SCAN with a U was mostly too narrow, by up to 1.8 eV.", "r²SCAN+U can choose the wrong magnetic order, or give one to a crystal that really has none."], "caution": "Some of these results are doubtful; see the notes after them.", "structure": {"cell": {"a": 5.353, "b": 6.5, "c": 7.444, "alpha": 80.39, "beta": 84.83, "gamma": 72.67}, "sites": [["Zn", "2i", 0.1801, 0.3478, 0.3523], ["Mn", "2i", 0.2011, 0.8436, 0.8408], ["P", "2i", 0.2819, 0.8104, 0.3938], ["P", "2i", 0.2869, 0.315, 0.9135], ["O", "2i", 0.1151, 0.6521, 0.4233], ["O", "2i", 0.1208, 0.0457, 0.3369], ["O", "2i", 0.1317, 0.5404, 0.8268], ["O", "2i", 0.1367, 0.1478, 0.9277], ["O", "2i", 0.4018, 0.3149, 0.0941], ["O", "2i", 0.4602, 0.7553, 0.216], ["O", "2i", 0.4491, 0.7851, 0.5549]], "relaxed_in": "r²SCAN+U (U = 1.7 eV on Mn)", "starting_structure": "a calculated one from the Materials Project"}, "values": {"filled_shells": {"Zn 3d": {"electrons_per_atom": 10.0, "centre_eV": -4.92, "lower_mark_eV": -6.3, "upper_mark_eV": -3.0}, "Mn 3d": {"electrons_per_atom": 5.2, "centre_eV": -2.19, "lower_mark_eV": -4.9, "upper_mark_eV": -0.4}, "P 3p": {"electrons_per_atom": 1.1, "centre_eV": -6.69, "lower_mark_eV": -10.6, "upper_mark_eV": -3.4}, "O 2p": {"electrons_per_atom": 5.1, "centre_eV": -4.28, "lower_mark_eV": -8.0, "upper_mark_eV": -1.7}}, "shares_within_0.3_eV_of_the_valence_band_top_percent": {"Mn 3d": 55, "O 2p": 39, "P 3p": 1, "the rest": 4}, "shares_within_0.3_eV_of_the_conduction_band_bottom_percent": {"Mn 3d": 4, "O 2p": 3, "the rest": 93}, "shares_of_the_highest_filled_state_percent": {"Mn 3d": 52, "O 2p": 43, "P 3p": 1, "Zn 3d": 1, "the rest": 4}, "shares_of_the_lowest_empty_state_percent": {"Mn 3d": 3, "O 2p": 1, "the rest": 96}}, "ground_state": {"method": "r²SCAN+U", "program": "our DFT code", "energy_above_hull_meV_per_atom": 8, "magnetic_order": "antiferromagnetic"}, "notes_on_the_results": {"notes": ["What a shell has below the lowest energy that is counted, as in the 2s bands of N, O and F, is left out, so its count can be short. That limit may run through a band here, so the marks and centres of P 3p may depend on it.", "The rest of the states lies in shells that aren't named, such as most elements' outer s, or in no orbital, as between the atoms. At the conduction-band bottom it is so large that the named shells are a poor description. Most metals' empty p shells aren't projected on, so their neighbours' counts and shares take in part of that weight.", "The remaining notes are on the crystal's structure and ground state.", "The crystal lies 8 meV per atom above another structure of this formula, one from the Materials Project in space group P2_1/c."]}, "run_times": {"this_property": ["Our DFT code, r²SCAN+U single point with density of states (44 atoms, 48 k-points, 384-point k-mesh for the density of states, spin-polarised): 4.8 min on 16 vCPUs (AMD EPYC)."]}}